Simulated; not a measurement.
{"formula": "MnPt2Cu5", "space_group": "Pbam", "property": "relaxed structure and formation energy", "method": {"name": "r²SCAN", "program": "our DFT code", "known_error": "On magnetic metals in our tests, it missed measured formation enthalpies by 0.08 eV per atom and volumes by 2% on average. Its competing phases and elements may have used any of our builds. Put on one zero, their energies agreed within 0.13 meV per atom in nine of ten, but about one magnetic run in fifty ended in another state."}, "notes": ["A learned potential took the relaxation's first steps, and DFT finished it. No distortion of lower symmetry was looked for, except any that an order of spins or orbitals brings, so the crystal may be unstable against one.", "The values with spin–orbit coupling rest on a further run, with no atom moved and the spins started along c. All the others leave it out. In our tests on six compounds, our DFT code and VASP differed by 0.01 eV per atom on average in the coupling's effect on the formation energy.", "The hull is built from a list of measured and predicted phases of these elements, in the same method. Most of those were relaxed by a learned potential and then loosely by DFT, which in a few left the potential's cell as it was.", "In our tests the cohesive energies of 22 transition metals missed by 0.4 eV per atom on average, and a compound carries its elements' errors in proportion.", "The states at the Fermi level are averaged over about 0.1 eV.", "A label such as Cu1 counts that element's sites, in the structure's order.", "The formation energy is relative to antiferromagnetic δ-Mn (lower in r²SCAN than its usual form), fcc Pt and fcc Cu.", "Our list of phases has no other structure of this formula, so none was compared.", "r²SCAN can give a metal moments that are too large, or that the real one lacks, and can choose the wrong order."], "structure": {"cell": {"a": 5.267, "b": 10.522, "c": 3.713}, "sites": [["Mn", "2a", 0, 0, 0], ["Pt", "4h", 0.252, 0.1247, 0.5], ["Cu", "2c", 0, 0.5, 0], ["Cu", "4g", 0.0038, 0.2514, 0], ["Cu", "4h", 0.2469, 0.372, 0.5]], "relaxed_in": "r²SCAN", "before_relaxation": {"source": "a calculated one from the Alexandria database", "space_group": "Pbam", "cell": {"a": 5.308, "b": 10.604, "c": 3.755}, "sites": [["Mn", "2a", 0, 0, 0], ["Pt", "4h", 0.2495, 0.1239, 0.5], ["Cu", "2c", 0, 0.5, 0], ["Cu", "4g", 0.0007, 0.2504, 0], ["Cu", "4h", 0.2457, 0.3723, 0.5]]}}, "values": {"formation_energy_eV_per_atom": -0.251, "energy_above_hull_meV_per_atom": 22, "cohesive_energy_eV_per_atom": 4.51, "band_gap_eV": 0.0, "states_at_fermi_level_per_eV_per_atom": 0.27, "unenhanced_sommerfeld_coefficient_mJ_per_K2_per_mol_of_atoms": 0.64, "density_g_per_cm3": 12.31, "volume_Å3_per_atom": 12.86, "magnetic_order": "antiferromagnetic", "kind_of_order_is_decided_in_this_method": true, "net_moment_μB_per_formula_unit": 0.0, "formation_energy_with_spin_orbit_eV_per_atom": -0.239, "band_gap_with_spin_orbit_eV": 0.0, "states_at_fermi_level_with_spin_orbit_per_eV_per_atom": 0.28, "dimensions_of_bonding": 3, "is_polar": false, "nearest_neighbours_Å": {"Cu–Cu": 2.59, "Pt–Cu": 2.6, "Mn–Pt": 2.63}, "neighbours": {"Mn": "4 Pt at 2.63 Å and 8 Cu (2 at 2.63 and 6 at 2.65 Å) [cuboctahedron]", "Pt": "10 Cu at 2.60 to 2.66 Å and 2 Mn at 2.63 Å [cuboctahedron]", "Cu1": "6 Cu (2 at 2.62 and 4 at 2.64 Å), 4 Pt at 2.62 Å and 2 Mn at 2.63 Å [cuboctahedron]", "Cu2": "7 Cu at 2.59 to 2.64 Å, 4 Pt at 2.63 Å and 1 Mn at 2.65 Å [cuboctahedron]", "Cu3": "6 Cu (2 at 2.59 and 4 at 2.64 Å), 4 Pt (1 at 2.60, 1 at 2.61 and 2 at 2.66 Å) and 2 Mn at 2.65 Å [cuboctahedron]"}, "shortest_distances_of_other_pairs_Å": {"Pt–Pt": 3.7, "Mn–Mn": 3.71}, "lowest_mixture_of_other_formulas": [{"formula": "PtCu7", "space_group": "Fm-3m", "share_of_atoms": 0.5, "formation_energy_eV_per_atom": -0.088, "structure_is_from": "Alexandria"}, {"formula": "PtCu3", "space_group": "Pm-3m", "share_of_atoms": 0.25, "formation_energy_eV_per_atom": -0.158, "structure_is_from": "the Materials Project"}, {"formula": "MnPt", "space_group": "P4/mmm", "share_of_atoms": 0.25, "formation_energy_eV_per_atom": -0.76, "structure_is_from": "the Materials Project"}], "energy_above_that_mixture_meV_per_atom": 22}, "notes_on_the_results": {"notes": ["The relaxed crystal is itself among the listed phases, one from Alexandria.", "Its electrons could fill whole bands, but these overlap the next by at least 1.54 eV."]}, "run_times": {"relaxation_and_ground_state": ["The learned potential PET-OMat, first guess at the structure, which DFT may not use (16 atoms): 7 s on 4 vCPUs (AMD EPYC).", "Our DFT code, r²SCAN single point, 2 runs (16 atoms, spin-polarised): 23 s (48 k-points) and 47 s (420 k-points) on 4 vCPUs.", "Our DFT code, r²SCAN relaxation (16 atoms, 180 k-points, spin-polarised, 5 steps): 57 s on 4 vCPUs (AMD EPYC 9R45).", "Our DFT code, r²SCAN relaxation, 2 runs (16 atoms, 420 k-points, spin-polarised, 4 steps): 5 s each on one H100 GPU.", "Our DFT code, r²SCAN single point, 14 runs (spin-polarised): from 11 s (16 atoms, 210 k-points, light settings) to 84 s (64 atoms, 48 k-points, light settings) on 16 vCPUs, summing to 6.7 min.", "Our DFT code, r²SCAN single point with band energies (16 atoms, 420 k-points, bands at 309 k-points, spin-polarised): 5 s on one H100 GPU.", "Our DFT code, r²SCAN single point with density of states (16 atoms, 96 k-points, 768-point k-mesh for the density of states, spin-polarised): 4 s on one H100 GPU.", "Our DFT code, r²SCAN+SOC single point with density of states (16 atoms, 96 k-points, 768-point k-mesh for the density of states): 33 s on one H100 GPU.", "Together these used 1.9 vCPU-hours and 52 s of an H100."]}}